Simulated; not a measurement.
{"formula": "Sr3Fe(CN)3", "space_group": "P-3", "property": "electric field gradients and quadrupole couplings", "method": {"name": "r²SCAN", "program": "dft", "known_error": "In our tests on 74 crystals, none a known magnet or with a U, 83 quadrupole couplings lay typically 10% from the measured ones, but small ones can be far off, and in four salts with nearly degenerate d orbitals Fe's Mössbauer splittings were mostly 1.6 to 3 times too large."}, "notes": ["The gradients are for atoms at rest. Vzz is the tensor's principal value of largest size. A coupling is the size of eQVzz/h, for the isotope's tabulated quadrupole moment Q (Stone, IAEA, INDC(NDS)-0833, 2021).", "The gradients are those of the magnetic state, whose order, uneven filling of the orbitals or slight distortion can give a site a gradient or an asymmetry that the structure's symmetry forbids. Where it makes a site's atoms differ, the largest is given. An NQR line leaves out the hyperfine field of that order, which would split it.", "The remaining notes are on the crystal's structure and ground state.", "r²SCAN can choose the wrong magnetic order, or give one to a crystal that really has none."], "caution": "Some of these results are doubtful; see the notes after them.", "values": {"sites": {"Sr": {"Vzz_1e21_V_per_m2": 7.25, "asymmetry": 0.49, "isotope": "87Sr", "quadrupole_coupling_size_MHz": 53.5, "highest_NQR_line_MHz": 8.74}, "Fe": {"Vzz_1e21_V_per_m2": 12.9, "asymmetry": 0.0}, "C": {"Vzz_1e21_V_per_m2": -5.14, "asymmetry": 0.11}, "N": {"Vzz_1e21_V_per_m2": -3.08, "asymmetry": 0.82, "Vzz_axis": "towards a neighbouring C", "isotope": "14N", "quadrupole_coupling_size_MHz": 1.52, "highest_NQR_line_MHz": 1.45}}}, "structure": {"cell": {"a": 8.737, "c": 5.377}, "sites": [["Sr", "6g", 0.0603, 0.3644, 0.2469], ["Fe", "2d", "1/3", "2/3", 0.7213], ["C", "6g", 0.1472, 0.4526, 0.7444], ["N", "6g", 0.0229, 0.2979, 0.7539]], "relaxed_in": "r²SCAN", "starting_structure": "a guess, made by putting other elements into another crystal's structure, and relaxing or resizing it with learned potentials"}, "ground_state": {"method": "r²SCAN", "program": "dft", "energy_above_hull_meV_per_atom": 0, "magnetic_order": "ferromagnetic", "kind_of_order_is_decided_in_this_method": false}, "notes_on_the_results": {"notes": ["By Löwdin's projections, N's p orbital along the axis of Vzz holds 1.38 electrons, and the two across it 1.32 each on average. These counts move charge from anions to cations, so they compare only between sites with like neighbours, and to about 0.03 electron. In our tests an imbalance of under 0.2 electron followed the gradient poorly.", "Where the asymmetry is near 1, Vzz's sign and axis say little.", "The remaining notes are on the crystal's structure and ground state.", "The crystal's relaxation began in space group P6_3/m with 20 atoms in the primitive cell, and didn't keep that symmetry.", "The magnetic order is undecided, since the lowest states are too close to rank with confidence.", "Calculated moments can open a gap as narrow as this crystal's in one that is really a metal, as r²SCAN's do in TaSe₂, though a real gap may also be wider."]}, "run_times": {"this_property": ["r²SCAN single point with electric field gradients (40 atoms, 144 k-points, spin-polarised): 6.1 min on 16 vCPUs (Intel Xeon).", "r²SCAN single point with electric field gradients (40 atoms, 81 k-points, spin-polarised): 9.6 min on 4 vCPUs (Intel Xeon).", "r²SCAN single point (40 atoms, 150 k-points, spin-polarised): 2.2 min on 16 vCPUs (Intel Xeon).", "Together these used 2.9 vCPU-hours."]}}